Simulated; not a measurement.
{"material": "amorphous SiO₂/largely crystalline HfO₂ with an oxide layer of Dy, at 3.6×10¹⁴ cations/cm²", "family": "thinner and thicker dipole layers between amorphous silica and largely crystalline hafnia", "design": {"dopant": "Dy", "codopant": null, "share": 50, "cations": 4}, "added_cations_1e14_per_cm2": {"Dy": 3.63}, "method": "Learned potentials made this structure. NEP89 quenched the two films, and PET-MAD relaxed them, and then, with every mass set to 25 u, melted the middle of the stack at 5000 K, held it at 3200 K for 4.5 ps, cooled it to 1400 K in 9 ps and then to 100 K, and relaxed it. r²SCAN in our DFT code at 500 eV (PAW, Γ point, dipole correction) then relaxed it for up to 12 steps, towards 0.12 eV/Å. Atoms tagged 0 stayed where the potentials put them, and those tagged 2 moved as one body. The undoped stacks' and crystalline oxides' values were calculated beforehand in our DFT code, with the same PAW files. A threshold shift is the vacuum step of a blank, which is the same stack with a layer of HfO₂, less this stack's. The learned potential is poor for open 4f shells, so it melted Y in place of Dy, and only the DFT relaxation tells the two apart. There Dy is trivalent, with its 4f electrons held in the core, so their levels are left out of the gap. The blank's layer has as many cations as this one. What HSE06 adds to the blank is taken from a blank with eight. No cell was tested for whether bonds still join the silica to the hafnia.", "check_against_measurements": "At this dose the method failed its check. With La, Al and Y, mean shifts from the blank were 0.165 V off, where predicting no shift gives 0.166, though the three came out in the measured order. From the stack with no layer, which wasn't the check's zero, they were 0.05 V off. The measured values were interpolated or scaled from other doses, and the other elements and quantities are unchecked at this one. Measured with Dy alone, in other stacks: about −0.25 V from a 1 nm cap, of which an unknown share reached the interface (Van Elshocht et al., Journal of Vacuum Science and Technology B 27, 209, 2009).", "limits": "There is no silicon channel, gate metal or fixed charge, and the layer was put at the interface by hand. The potentials have no explicit long-range electrostatics. PET-MAD's energies favour large dipoles more than r²SCAN's do, so it probably exaggerates differences between layers. The slab's free faces can set its gap. The melt's height is fixed by an assumed volume for each oxide, which the added thickness mostly repeats.", "note": "This is one small glass. Its step scatters from glass to glass by 0.6 to 1.2 V, depending on the layer, so only the mean of many is a prediction. A state's shares are as our DFT code divides it among the atoms, and another division would give other shares.", "caution": "Some of these results are doubtful; see the notes after them.", "zero_of_the_shifts": "The blank only adds HfO₂ to HfO₂, which should shift nothing, yet its vacuum step lies 0.21 ± 0.05 V from that of the stack with no layer, for an unknown cause. So the zero of these shifts is unsure by about that much, and those from the blank were mostly more negative than the measured ones. This layer's mean shift is negative from the blank and positive from the stack with no layer, so the calculation doesn't show which way it moves a threshold.", "threshold_shift_of_all_cells_V": {"mean": -0.096, "standard_error": 0.072, "cells": 127, "mean_from_the_stack_with_no_layer": 0.116}, "r2SCAN": {"vacuum_step_hafnia_less_silica_eV": -1.797, "slab_gap_eV": 3.598, "highest_filled_state_shares": {"O": 0.95, "Si": 0.03, "Hf": 0.01, "Dy": 0.01}, "lowest_empty_state_shares": {"O": 0.39, "Si": 0.0, "Hf": 0.61, "Dy": 0.0}, "threshold_shift_V": -0.056, "largest_force_left_eV_per_angstrom": 0.551, "dopants": {"Dy": {"effective_coordination_number": 5.83, "oxygen_bond_angstrom": 2.29, "share_of_its_oxygens_on_Si": 0.5, "share_of_its_oxygens_on_Hf": 0.77}}, "Si_O_Si_bridges": 39, "oxygens_on_one_Si": 18, "O_O_bonds": 0}, "structure_from_the_learned_potentials": {"cell_angstrom": [10.5, 10.5, 28.0], "elements": "O O O O Si O Si O O O O O Si O O Si Si Si O Si Si O O O Si O Si O O Si O O O Si O O O O O Si Si O O Si O O O O O Si Si O O O O O O Si Si O Si O O O Si Si O O Si O O Si O O Hf Hf O O O O O O O O O Hf Hf O Hf O Hf Hf Hf Hf O O Hf O Hf O O O O O O O O Hf Hf O Hf Hf Hf O O O Hf O O O O O O Hf O Hf O O O O O O Hf Hf O O O Hf O O O O Hf Hf Dy O O O O Dy O O Dy Dy", "tags": "1011000011011110101110010000111011011111000100010111010000001110010100101121121211222112121112222122121112122222112222212112111112122121111222121111111111", "positions_angstrom": [[2.0, 5.789, 10.197], [8.443, 6.073, 7.908], [9.273, 5.185, 15.216], [2.264, 8.854, 18.89], [9.724, 2.888, 8.389], [2.887, 0.908, 8.094], [4.263, 3.494, 7.061], [10.034, 6.24, 5.898], [0.806, 9.362, 10.148], [2.48, 10.018, 12.095], [4.219, 4.968, 6.395], [10.006, 6.542, 10.295], [4.034, 1.703, 9.175], [3.169, 8.204, 10.223], [0.531, 5.198, 12.443], [7.697, 0.242, 5.919], [2.583, 1.166, 11.96], [8.454, 5.959, 6.275], [6.588, 0.503, 13.918], [4.84, 5.408, 12.334], [1.602, 8.571, 15.682], [3.634, 6.554, 8.256], [2.22, 6.694, 6.092], [9.065, 1.65, 13.666], [1.938, 1.7, 7.007], [7.77, 4.581, 5.684], [6.352, 8.117, 6.178], [4.83, 7.526, 6.034], [7.714, 5.407, 10.229], [7.193, 1.318, 10.049], [7.136, 1.671, 11.643], [3.028, 2.708, 6.306], [8.915, 8.71, 8.973], [9.034, 5.632, 9.343], [8.655, 2.882, 7.202], [8.656, 1.993, 9.485], [9.95, 3.572, 17.147], [5.222, 6.385, 13.54], [3.487, 1.448, 10.658], [7.412, 1.728, 13.261], [7.491, 9.409, 8.562], [9.236, 10.458, 5.475], [0.541, 7.594, 7.993], [1.98, 8.825, 11.128], [6.641, 9.567, 5.446], [3.904, 3.24, 8.654], [10.012, 4.357, 9.024], [7.119, 10.167, 9.943], [6.643, 8.289, 7.761], [3.37, 6.615, 9.854], [7.714, 4.95, 11.799], [4.91, 5.293, 18.738], [7.672, 0.173, 7.553], [1.31, 7.595, 11.948], [0.144, 10.117, 7.76], [0.609, 8.67, 5.592], [5.844, 3.1, 6.89], [0.024, 8.908, 8.841], [0.727, 7.261, 6.392], [7.322, 1.73, 5.367], [0.811, 6.226, 11.206], [1.127, 1.824, 11.736], [4.486, 6.038, 10.86], [1.306, 0.767, 5.835], [0.179, 10.134, 6.13], [3.614, 1.948, 17.435], [0.671, 2.4, 7.808], [8.042, 5.973, 12.97], [3.73, 6.478, 6.659], [7.495, 7.1, 5.633], [5.694, 1.595, 9.324], [7.357, 3.101, 6.273], [3.972, 1.974, 15.841], [8.071, 0.224, 16.787], [7.383, 7.133, 22.205], [0.887, 3.699, 18.51], [7.505, 5.429, 18.862], [8.531, 1.884, 22.633], [7.524, 6.902, 16.684], [8.857, 3.635, 20.82], [0.225, 1.782, 18.932], [10.165, 8.919, 18.943], [3.281, 5.38, 22.631], [0.884, 3.631, 20.627], [0.844, 8.883, 22.586], [0.982, 10.437, 18.536], [10.347, 2.923, 12.722], [8.532, 8.882, 22.633], [6.369, 3.738, 18.497], [6.132, 3.636, 20.62], [3.775, 9.042, 17.48], [3.574, 5.654, 17.005], [1.027, 7.155, 18.548], [7.384, 3.634, 22.207], [3.287, 8.887, 22.63], [6.091, 8.885, 22.574], [4.723, 8.886, 21.1], [1.019, 3.452, 14.252], [9.975, 8.884, 21.111], [3.286, 1.884, 22.629], [8.817, 3.747, 11.843], [3.603, 3.634, 20.812], [5.038, 8.915, 19.025], [10.218, 6.932, 17.049], [2.292, 7.525, 16.818], [3.607, 7.134, 20.82], [2.168, 5.245, 15.491], [4.722, 1.886, 21.1], [7.386, 0.132, 22.206], [0.842, 1.885, 22.588], [9.974, 1.885, 21.112], [2.136, 3.632, 22.21], [6.622, 0.138, 18.29], [3.29, 1.645, 13.353], [8.856, 7.137, 20.815], [6.086, 5.384, 22.577], [2.136, 7.134, 22.211], [6.133, 7.132, 20.618], [0.885, 7.136, 20.626], [4.806, 7.288, 17.043], [3.606, 0.136, 20.813], [4.595, 4.525, 15.745], [3.649, 4.411, 12.89], [2.141, 0.133, 22.212], [5.276, 10.302, 16.801], [6.339, 7.126, 18.434], [7.261, 4.073, 16.709], [2.149, 5.489, 18.485], [4.811, 2.115, 18.566], [0.839, 5.388, 22.578], [0.786, 7.698, 14.628], [8.529, 5.386, 22.63], [4.72, 5.383, 21.102], [3.128, 3.566, 14.558], [6.09, 1.886, 22.573], [2.591, 3.199, 17.543], [10.195, 5.38, 19.022], [8.9, 5.38, 17.287], [7.493, 8.82, 18.532], [8.859, 0.134, 20.82], [0.885, 0.133, 20.631], [6.134, 0.133, 20.62], [0.49, 5.678, 14.46], [9.97, 5.387, 21.106], [8.402, 2.286, 16.076], [2.821, 0.561, 17.789], [7.401, 2.021, 18.463], [6.164, 4.448, 12.075], [7.082, 3.013, 14.243], [8.917, 8.726, 16.881], [0.622, 9.601, 16.545], [2.996, 9.373, 15.382], [6.792, 5.298, 14.641], [4.609, 0.264, 14.621]]}, "structure_after_r2SCAN": {"cell_angstrom": [10.5, 10.5, 28.0], "elements": "O O O O Si O Si O O O O O Si O O Si Si Si O Si Si O O O Si O Si O O Si O O O Si O O O O O Si Si O O Si O O O O O Si Si O O O O O O Si Si O Si O O O Si Si O O Si O O Si O O Hf Hf O O O O O O O O O Hf Hf O Hf O Hf Hf Hf Hf O O Hf O Hf O O O O O O O O Hf Hf O Hf Hf Hf O O O Hf O O O O O O Hf O Hf O O O O O O Hf Hf O O O Hf O O O O Hf Hf Dy O O O O Dy O O Dy Dy", "tags": "1011000011011110101110010000111011011111000100010111010000001110010100101121121211222112121112222122121112122222112222212112111112122121111222121111111111", "positions_angstrom": [[1.962, 5.787, 10.147], [8.443, 6.073, 7.908], [8.586, 4.626, 15.119], [1.564, 8.533, 18.627], [9.724, 2.888, 8.389], [2.887, 0.908, 8.094], [4.263, 3.494, 7.061], [10.034, 6.24, 5.898], [0.888, 9.321, 10.111], [2.562, 9.936, 12.053], [4.219, 4.968, 6.395], [9.99, 6.604, 10.245], [3.98, 1.696, 9.148], [3.258, 8.124, 10.268], [0.423, 5.158, 12.292], [7.697, 0.242, 5.919], [2.322, 1.067, 11.761], [8.454, 5.959, 6.275], [5.846, 0.152, 13.504], [4.688, 5.28, 12.236], [0.868, 8.253, 15.398], [3.634, 6.554, 8.256], [2.22, 6.694, 6.092], [8.45, 1.131, 13.668], [1.938, 1.7, 7.007], [7.77, 4.581, 5.684], [6.352, 8.117, 6.178], [4.83, 7.526, 6.034], [7.766, 5.305, 10.269], [7.107, 1.285, 9.978], [6.951, 1.645, 11.549], [3.028, 2.708, 6.306], [8.917, 8.737, 8.994], [9.043, 5.634, 9.342], [8.655, 2.882, 7.202], [8.602, 1.992, 9.499], [9.26, 3.202, 17.032], [4.984, 6.28, 13.441], [3.335, 1.495, 10.598], [6.834, 1.359, 13.166], [7.491, 9.409, 8.562], [9.236, 10.458, 5.475], [0.541, 7.594, 7.993], [2.027, 8.737, 11.101], [6.641, 9.567, 5.446], [3.904, 3.24, 8.654], [10.012, 4.357, 9.024], [7.079, 10.14, 9.933], [6.643, 8.289, 7.761], [3.358, 6.548, 9.828], [7.713, 4.874, 11.837], [4.192, 4.981, 18.511], [7.672, 0.173, 7.553], [1.322, 7.563, 11.937], [0.144, 10.117, 7.76], [0.609, 8.67, 5.592], [5.844, 3.1, 6.89], [0.024, 8.908, 8.841], [0.727, 7.261, 6.392], [7.322, 1.73, 5.367], [0.782, 6.218, 11.17], [0.76, 1.382, 11.503], [4.492, 5.844, 10.723], [1.306, 0.767, 5.835], [0.179, 10.134, 6.13], [2.91, 1.625, 17.165], [0.671, 2.4, 7.808], [8.131, 5.883, 13.015], [3.73, 6.478, 6.659], [7.495, 7.1, 5.633], [5.615, 1.513, 9.25], [7.357, 3.101, 6.273], [3.317, 1.705, 15.599], [7.354, -0.145, 16.542], [6.686, 6.793, 21.946], [0.233, 3.365, 18.294], [6.784, 5.08, 18.658], [7.834, 1.543, 22.374], [6.83, 6.506, 16.436], [8.16, 3.294, 20.561], [-0.463, 1.434, 18.697], [9.457, 8.578, 18.674], [2.584, 5.039, 22.372], [0.186, 3.29, 20.368], [0.147, 8.542, 22.327], [0.278, 10.105, 18.266], [9.85, 2.191, 12.638], [7.835, 8.541, 22.374], [5.61, 3.4, 18.25], [5.435, 3.295, 20.362], [3.065, 8.725, 17.198], [2.83, 5.37, 16.724], [0.313, 6.844, 18.286], [6.686, 3.293, 21.948], [2.59, 8.546, 22.371], [5.394, 8.544, 22.316], [4.026, 8.545, 20.841], [0.446, 3.05, 13.953], [9.278, 8.544, 20.852], [2.589, 1.544, 22.37], [8.716, 3.606, 12.003], [2.906, 3.293, 20.553], [4.332, 8.611, 18.753], [9.502, 6.574, 16.801], [1.562, 7.224, 16.542], [2.91, 6.794, 20.561], [1.494, 4.978, 15.153], [4.025, 1.545, 20.841], [6.689, -0.208, 21.948], [0.145, 1.545, 22.329], [9.277, 1.544, 20.853], [1.439, 3.292, 21.951], [5.899, -0.23, 18.013], [2.846, 1.632, 13.174], [8.158, 6.796, 20.556], [5.389, 5.044, 22.318], [1.439, 6.793, 21.952], [5.436, 6.792, 20.36], [0.188, 6.796, 20.367], [4.085, 6.971, 16.799], [2.909, -0.204, 20.554], [3.979, 4.251, 15.571], [3.502, 4.254, 12.71], [1.444, -0.207, 21.953], [4.561, 9.978, 16.505], [5.622, 6.767, 18.174], [6.568, 3.738, 16.52], [1.443, 5.185, 18.217], [4.076, 1.76, 18.334], [0.142, 5.048, 22.32], [-0.021, 7.382, 14.397], [7.832, 5.046, 22.371], [4.023, 5.043, 20.843], [2.627, 3.42, 14.275], [5.393, 1.546, 22.315], [1.911, 2.888, 17.309], [9.521, 5.056, 18.796], [8.224, 5.016, 17.128], [6.786, 8.447, 18.247], [8.162, -0.207, 20.562], [0.188, -0.208, 20.372], [5.437, -0.208, 20.361], [-0.345, 5.381, 14.139], [9.273, 5.046, 20.847], [7.752, 1.946, 15.979], [2.098, 0.241, 17.492], [6.66, 1.675, 18.186], [6.15, 4.445, 12.144], [6.502, 2.608, 14.164], [8.199, 8.36, 16.593], [-0.104, 9.276, 16.286], [2.253, 9.062, 15.08], [6.375, 4.943, 14.527], [3.892, -0.025, 14.33]]}, "notes_on_the_results": {"known_limit": "Where our DFT code holds a lanthanide's 4f shell in the core, it uses pslibrary's PAW files with an added f projector. That projector was set by agreement with VASP, so a repeat in VASP isn't wholly independent. "}, "run_times": ["melt and quench of 2 cells with the learned potential PET-MAD, 64 runs (154 atoms): 2,453 to 8,651 s each on 4 vCPUs (AMD EPYC, Intel Xeon).", "r²SCAN relaxation in our DFT code, 128 runs (154 atoms): 119 to 1,497 s each on 16 vCPUs (AMD EPYC, Intel Xeon).", "HSE06 single point in our DFT code, 4 runs (154 atoms): 420 to 805 s each on 16 vCPUs (AMD EPYC, Intel Xeon)."]}